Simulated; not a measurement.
{"fragment": "CH3OH", "formula": "CH4O", "face": "Ru(0001)", "about": "Part of a network of reactions for the thermal atomic layer deposition of Ru on itself. The slab was cut from the crystal at rev-vdW-DF2's lattice (a = 2.711, c = 4.276 Å), and is 6.4 Å thick, with its lowest 50% of atoms held. In rev-vdW-DF2's tests of this slab with Cl, CO and an adatom, a finer k-mesh than the energies' moved an energy of adsorption by up to 0.01 eV (0.5%), a wider cell (where the site was the same) by 0.01 eV (0.6%), and more held layers by 0.07 eV (3.3%), where the percentages are of those energies' mean size.", "method": "Plane-wave PAW DFT. rev-vdW-DF2 made the structures and vibrations, from starts that learned potentials proposed, and r²SCAN+rVV10, optB88-vdW and RPBE are single points on those structures. optB88-vdW is close kin to rev-vdW-DF2, so their agreement shows little, and RPBE has no dispersion, so it binds large fragments too weakly. A star marks what is adsorbed. Each fragment is alone in its cell on a clean face, where a film that grows is crowded and rough. Energies are electronic, with no zero-point energy unless they say so. The slab is Ru64, with its lowest 32 atoms held, in a cell of 1.02 nm² by 22.5 Å, with a dipole correction. Its k-mesh is 2×2 shifted for structures and 3×3 shifted for energies, which are extrapolated from a Gaussian smearing of 0.2 eV. Each energy had a search for lower electronic states. rev-vdW-DF2's also tested for a magnet, and the other methods have spin only where it found one. Free molecules and solids were relaxed in rev-vdW-DF2 too, in cells and meshes of their own, and each method has one cutoff for them and the slab. Atoms count as bonded within 1.22 times the sum of their covalent radii plus 0.1 Å, and hollows of different stacking aren't told apart. Wavenumbers are with the slab held still, so by the reduced mass the stretch of a bond to one of its atoms is too low, by up to about half where that atom is much the lighter.", "search": "The learned potential PET-MAD relaxed 40 starts, which were made by docking it at random sites. It then tried 16 changes to the lowest. Another learned potential relaxed 96 more starts. DFT relaxed 3 of the proposed structures.", "known_errors": ["Against 9 binding energies of H, O and small molecules on Ru, Rh and Ir, derived from measurements, the mean absolute error was 0.33 eV (29% of the mean size) in rev-vdW-DF2, 0.49 (43%) in r²SCAN+rVV10, 0.33 (29%) in optB88-vdW and 0.29 (25%) in RPBE. In rev-vdW-DF2, all of them were too strong. RPBE's error is mostly that of NH₃ and two alkanes, which it binds too weakly or not at all. In rev-vdW-DF2, 7 differences between them of over 0.2 eV (0.61 on average) were 25% off, and 100% had the right sign. So rev-vdW-DF2 missed our pass mark (0.2 eV and 25%, with differences under 50% off and 85% right in sign). Trends between faces are barely tested. No measured case had a halogen, a precursor or a large ligand, or was on Mo or a compound.", "A random 75 early fragments were searched again, about three times as hard and from another seed. In rev-vdW-DF2 that found a state over 0.1 eV lower (3% of a mean formation energy) in 6 of them, by at most 0.8 eV. The larger ones among them had had about 50 to 65 starts on PET-MAD, where later ones have 112."], "adsorption_energy_eV": {"reaction": "CH3OH(g) → CH3OH*", "rev-vdW-DF2": -0.76, "r²SCAN+rVV10": -0.92, "optB88-vdW": -0.78, "RPBE": -0.12, "range": "0.80 eV, 124% of their mean size (0.16 eV without RPBE)", "signs": "agree"}, "formation_energy_eV": {"reaction": "CH4(g) + H2O(g) → CH3OH* + H2(g)", "rev-vdW-DF2": 0.41, "r²SCAN+rVV10": 0.36, "optB88-vdW": 0.37, "RPBE": 1.17, "range": "0.81 eV, 140% of their mean size (0.05 eV without RPBE)", "signs": "agree"}, "desorption": {"about": "Whole, by detailed balance with an ideal gas, assuming that every collision sticks with no barrier, on 15 sites a nm². It may react sooner. The adsorbate's atoms vibrate harmonically on a rigid slab, with imaginary modes and those under 50 cm⁻¹ raised to that, which understates the entropy of what is loosely bound.", "°C": [200, 300, 400], "rev-vdW-DF2_zero_point_change_on_adsorbing_eV": 0.04, "free_energy_of_adsorption_at_10_Pa_eV": {"rev-vdW-DF2": [0.42, 0.65, 0.88], "r²SCAN+rVV10": [0.26, 0.49, 0.72], "optB88-vdW": [0.4, 0.63, 0.86]}, "log10_rate_constant_per_s": {"rev-vdW-DF2": [8.6, 9.8, 10.7], "r²SCAN+rVV10": [6.9, 8.5, 9.5], "optB88-vdW": [8.4, 9.6, 10.5], "range": [1.7, 1.3, 1.2]}, "unbound_at_this_structure_or_too_weakly_bound_for_a_rate_in": ["RPBE"]}, "in_rev-vdW-DF2": {"bonded": "O to 1 Ru", "bonds_to_the_slab_Å": {"O5–Ru(s)": [2.25]}, "own_bonds_Å": {"C1–H2": 1.1, "C1–H3": 1.1, "C1–H4": 1.1, "C1–O5": 1.45, "O5–H6": 0.98}, "bader_charge_e": 0.02, "bader_charges_e": {"C1": 0.44, "H2": 0.04, "H3": 0.02, "H4": 0.03, "O5": -1.06, "H6": 0.56}, "work_function_eV": {"clean": 5.3, "with_it": 4.52}, "d_band_centre_of_the_bonded_atoms_when_clean_eV": -1.46, "largest_move_of_a_slab_atom_Å": 0.04, "wavenumbers_cm-1": "43 76 83 172 188 268 477 950 1035 1124 1289 1405 1425 1434 2918 3001 3038 3521", "structure_Å": "C1 0.00 0.00 3.14; H2 0.89 0.61 2.95; H3 -0.90 0.58 2.89; H4 -0.02 -0.32 4.19; O5 0.11 -1.17 2.29; H6 -0.66 -1.75 2.43; Ru(s) 0.11 -1.02 0.04"}, "run_times": ["a search for a fragment's poses with the learned potential PET-MAD (70 atoms): 134 s on 16 vCPUs (AMD EPYC).", "relaxations with a learned potential, and not DFT (70 atoms): 23 s on one shared H100.", "rev-vdW-DF2 relaxation of a slab, 4 runs (64 to 70 atoms): 29 to 119 s each on 16 vCPUs (AMD EPYC).", "rev-vdW-DF2 single point on a slab, with a search for lower electronic states, 3 runs (64 to 70 atoms): 16 to 310 s each on 16 vCPUs (AMD EPYC).", "r²SCAN+rVV10 single point on a slab, with a search for lower electronic states, 2 runs (64 to 70 atoms): 130 to 139 s each on 16 vCPUs (AMD EPYC).", "optB88-vdW single point on a slab, with a search for lower electronic states, 2 runs (64 to 70 atoms): 32 to 36 s each on 16 vCPUs (AMD EPYC).", "RPBE single point on a slab, with a search for lower electronic states, 2 runs (64 to 70 atoms): 24 to 29 s each on 16 vCPUs (AMD EPYC).", "rev-vdW-DF2 force constants of an adsorbate by finite differences in the DFT code (70 atoms): 395 s on 16 vCPUs (AMD EPYC)."]}